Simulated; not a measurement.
{"material": "amorphous SiO₂/largely crystalline HfO₂ with an oxide layer of Ag, at 10.9×10¹⁴ cations/cm²", "family": "thinner and thicker dipole layers between amorphous silica and largely crystalline hafnia", "design": {"dopant": "Ag", "codopant": null, "share": 50, "cations": 12}, "added_cations_1e14_per_cm2": {"Ag": 10.88}, "method": "Learned potentials made this structure. NEP89 quenched the two films, and PET-MAD relaxed them, and then, with every mass set to 25 u, melted the middle of the stack at 5000 K, held it at 3200 K for 4.5 ps, cooled it to 1400 K in 9 ps and then to 100 K, and relaxed it. r²SCAN at 500 eV (PAW, Γ point, dipole correction) then relaxed it for up to 12 steps, towards 0.12 eV/Å. Atoms tagged 0 stayed where the potentials put them, and those tagged 2 moved as one body. The undoped stacks' and crystalline oxides' values were calculated beforehand in the DFT code, with the same PAW files. A threshold shift is the vacuum step of a blank, which is the same stack with a layer of HfO₂, less this stack's. The blank's layer has as many cations as this one. What HSE06 adds to the blank is taken from a blank with eight. No cell was tested for whether bonds still join the silica to the hafnia.", "check_against_measurements": "At this dose the method failed its check. With La, Al and Y, mean shifts from the blank were 0.37 V off, where predicting no shift gives 0.29, though the three came out in the measured order. From the stack with no layer, which wasn't the check's zero, they were 0.20 V off. The measured values were interpolated or scaled from other doses, and the other elements and quantities are unchecked at this one. No measured shift was compared for Ag.", "limits": "There is no silicon channel, gate metal or fixed charge, and the layer was put at the interface by hand. The potentials have no explicit long-range electrostatics. PET-MAD's energies favour large dipoles more than r²SCAN's do, so it probably exaggerates differences between layers. The slab's free faces can set its gap. The melt's height is fixed by an assumed volume for each oxide, which the added thickness mostly repeats.", "note": "This is one small glass. Its step scatters from glass to glass by 0.6 to 1.2 V, depending on the layer, so only the mean of many is a prediction. A state's shares are as the DFT code divides it among the atoms, and another division would give other shares.", "zero_of_the_shifts": "The blank only adds HfO₂ to HfO₂, which should shift nothing, yet its vacuum step lies 0.41 ± 0.05 V from that of the stack with no layer, for an unknown cause. So the zero of these shifts is unsure by about that much, and those from the blank were mostly more negative than the measured ones.", "threshold_shift_of_all_cells_V": {"mean": -1.134, "standard_error": 0.082, "cells": 111, "mean_from_the_stack_with_no_layer": -0.73}, "r2SCAN": {"vacuum_step_hafnia_less_silica_eV": -0.129, "slab_gap_eV": 1.559, "highest_filled_state_shares": {"O": 0.5, "Si": 0.0, "Hf": 0.02, "Ag": 0.47}, "lowest_empty_state_shares": {"O": 0.39, "Si": 0.02, "Hf": 0.04, "Ag": 0.55}, "threshold_shift_V": -0.955, "largest_force_left_eV_per_angstrom": 0.329, "dopants": {"Ag": {"effective_coordination_number": 2.91, "oxygen_bond_angstrom": 2.279, "share_of_its_oxygens_on_Si": 0.3, "share_of_its_oxygens_on_Hf": 0.73}}, "Si_O_Si_bridges": 45, "oxygens_on_one_Si": 6, "O_O_bonds": 0}, "structure_from_the_learned_potentials": {"cell_angstrom": [10.5, 10.5, 30.0], "elements": "O O O Si O O Si O O Si Si Si O O Si Si O Si O Si O Si Si Si O O Si O Si O O O Si Si O O Si O O Si O O Si O O O O O O O O O O Si O Si Si O O Si O O O O O O O O Si O O O O O O O Hf Hf Hf Hf Hf Hf O Hf O Hf O O O O Hf O Hf O O O Hf O O Hf O O O O O O Hf Hf O O O O Hf Hf O O O O O O O O O O Hf O O O O O Hf Hf Hf Hf O Hf O Hf O O O O O Hf Ag Ag Ag Ag Ag Ag O Ag O Ag Ag Ag O Ag Ag O O O", "tags": "100100001000001110111101111100100010100001000010111100110001100001110101211222212111111212221122221122111111212121212111212221212211222212121221111111111111111111", "positions_angstrom": [[1.368, 10.212, 13.315], [1.394, 6.51, 7.751], [8.62, 4.161, 5.494], [0.875, 6.655, 11.25], [8.257, 10.079, 9.034], [5.277, 7.773, 5.966], [3.845, 8.242, 6.534], [9.301, 0.424, 6.932], [4.992, 8.395, 10.376], [4.896, 7.31, 9.244], [1.675, 0.043, 9.12], [8.517, 4.153, 8.622], [9.757, 8.275, 7.665], [2.667, 0.768, 8.083], [7.792, 10.314, 10.576], [7.237, 2.571, 11.357], [8.156, 3.819, 11.99], [6.628, 7.547, 6.82], [4.419, 5.968, 9.96], [2.143, 9.559, 12.061], [4.179, 2.11, 10.382], [7.758, 8.101, 12.611], [4.367, 3.67, 6.537], [5.211, 9.312, 11.626], [8.294, 1.264, 11.28], [10.137, 5.748, 11.961], [8.609, 5.346, 11.476], [1.47, 8.053, 11.877], [2.022, 5.938, 6.369], [6.277, 7.185, 8.387], [8.417, 9.104, 11.485], [3.202, 4.806, 6.402], [3.911, 0.792, 7.072], [8.727, 9.536, 7.583], [6.59, 2.708, 9.849], [3.847, 7.892, 8.138], [2.887, 3.033, 14.438], [3.892, 2.138, 6.114], [4.679, 3.568, 8.126], [0.535, 7.675, 8.472], [0.061, 2.708, 6.663], [4.293, 4.279, 11.853], [7.195, 4.681, 6.164], [7.486, 8.92, 6.752], [1.434, 8.998, 8.716], [0.747, 5.16, 5.652], [8.48, 8.179, 14.034], [3.81, 9.864, 6.291], [0.092, 7.081, 9.9], [6.196, 10.432, 10.913], [6.207, 8.683, 12.791], [3.423, 2.191, 13.092], [7.202, 4.192, 7.702], [10.064, 4.243, 6.314], [7.682, 6.564, 12.038], [3.723, 5.725, 11.438], [5.148, 2.332, 9.054], [7.341, 6.294, 6.103], [0.371, 0.977, 8.918], [4.412, 2.692, 11.913], [1.97, 10.477, 10.712], [2.702, 7.331, 5.779], [9.688, 4.899, 7.765], [8.979, 2.593, 8.739], [5.714, 4.137, 5.686], [2.106, 5.641, 11.103], [5.975, 2.347, 12.342], [8.391, 5.111, 9.907], [9.943, 1.676, 7.787], [4.084, 6.792, 12.545], [5.21, 1.019, 8.068], [3.795, 9.67, 12.31], [9.956, 0.771, 24.506], [2.058, 2.022, 15.415], [5.061, 1.198, 19.532], [1.207, 3.164, 22.49], [2.959, 4.582, 22.971], [1.206, 1.919, 24.078], [8.212, 7.164, 24.081], [0.535, 1.944, 16.72], [6.459, 4.583, 22.971], [7.541, 1.099, 17.856], [6.463, 9.477, 20.928], [8.508, 2.843, 20.432], [1.447, 0.728, 17.961], [4.422, 3.089, 20.248], [7.394, 9.594, 18.213], [8.218, 8.413, 22.498], [10.413, 2.002, 20.192], [1.208, 5.692, 22.691], [9.959, 9.828, 22.984], [1.21, 8.414, 22.498], [1.186, 0.337, 19.921], [9.785, 3.286, 15.599], [9.962, 8.46, 24.46], [2.958, 8.462, 24.454], [8.208, 1.917, 24.076], [2.956, 3.214, 24.446], [0.451, 3.498, 17.976], [9.116, 4.352, 17.067], [9.957, 3.213, 24.451], [4.707, 0.444, 22.687], [7.967, 0.972, 19.83], [1.592, 7.451, 16.777], [8.177, 3.116, 18.41], [1.1, 8.875, 19.075], [3.532, 7.775, 17.286], [1.174, 3.734, 20.062], [4.71, 5.696, 22.683], [6.068, 2.0, 16.854], [6.456, 3.213, 24.442], [2.999, 4.462, 20.862], [2.956, 9.83, 22.98], [4.69, 9.882, 20.174], [2.963, 6.019, 24.499], [10.002, 9.944, 20.856], [8.21, 0.44, 22.692], [9.837, 4.386, 20.826], [2.541, 2.145, 19.996], [4.61, 3.942, 18.489], [2.958, 0.774, 24.502], [8.912, 7.521, 19.472], [1.206, 0.442, 22.693], [4.705, 3.17, 22.488], [6.457, 9.831, 22.979], [6.548, 3.998, 20.726], [6.46, 6.02, 24.498], [4.18, 3.624, 15.25], [8.214, 3.164, 22.49], [8.21, 5.693, 22.687], [8.275, 9.32, 20.121], [5.444, 3.909, 16.746], [4.706, 1.92, 24.072], [4.711, 7.166, 24.077], [9.958, 6.018, 24.503], [9.959, 4.579, 22.976], [3.893, 9.378, 16.289], [1.21, 7.165, 24.082], [1.201, 5.748, 19.311], [6.461, 8.462, 24.451], [2.859, 10.016, 20.87], [4.709, 8.418, 22.495], [6.455, 0.773, 24.5], [0.234, 7.198, 18.486], [8.981, 9.777, 15.367], [7.731, 6.562, 15.276], [6.556, 7.65, 17.563], [10.333, 3.634, 13.478], [10.118, 0.791, 12.657], [1.459, 9.092, 15.2], [4.344, 8.358, 18.978], [5.237, 8.994, 14.756], [7.22, 4.792, 16.375], [7.608, 5.852, 20.031], [2.196, 7.263, 20.762], [4.389, 6.323, 14.554], [4.775, 6.308, 16.686], [1.62, 5.832, 15.363], [3.807, 0.935, 17.378], [1.952, 4.269, 13.971], [9.636, 6.231, 17.047], [9.23, 0.85, 16.752]]}, "structure_after_r2SCAN": {"cell_angstrom": [10.5, 10.5, 30.0], "elements": "O O O Si O O Si O O Si Si Si O O Si Si O Si O Si O Si Si Si O O Si O Si O O O Si Si O O Si O O Si O O Si O O O O O O O O O O Si O Si Si O O Si O O O O O O O O Si O O O O O O O Hf Hf Hf Hf Hf Hf O Hf O Hf O O O O Hf O Hf O O O Hf O O Hf O O O O O O Hf Hf O O O O Hf Hf O O O O O O O O O O Hf O O O O O Hf Hf Hf Hf O Hf O Hf O O O O O Hf Ag Ag Ag Ag Ag Ag O Ag O Ag Ag Ag O Ag Ag O O O", "tags": "100100001000001110111101111100100010100001000010111100110001100001110101211222212111111212221122221122111111212121212111212221212211222212121221111111111111111111", "positions_angstrom": [[1.304, 10.155, 13.263], [1.394, 6.51, 7.751], [8.62, 4.161, 5.494], [0.864, 6.645, 11.232], [8.257, 10.079, 9.034], [5.277, 7.773, 5.966], [3.845, 8.242, 6.534], [9.301, 0.424, 6.932], [5.003, 8.37, 10.386], [4.896, 7.31, 9.244], [1.675, 0.043, 9.12], [8.517, 4.153, 8.622], [9.757, 8.275, 7.665], [2.667, 0.768, 8.083], [7.776, 10.293, 10.584], [7.238, 2.538, 11.328], [8.14, 3.802, 11.939], [6.628, 7.547, 6.82], [4.395, 5.943, 9.903], [2.127, 9.544, 12.041], [4.178, 2.032, 10.327], [7.726, 8.032, 12.529], [4.367, 3.67, 6.537], [5.198, 9.257, 11.671], [8.274, 1.24, 11.255], [10.1, 5.76, 11.94], [8.582, 5.326, 11.444], [1.484, 8.025, 11.832], [2.022, 5.938, 6.369], [6.277, 7.185, 8.387], [8.409, 9.06, 11.453], [3.202, 4.806, 6.402], [3.911, 0.792, 7.072], [8.727, 9.536, 7.583], [6.585, 2.713, 9.825], [3.847, 7.892, 8.138], [2.842, 2.74, 14.244], [3.892, 2.138, 6.114], [4.679, 3.568, 8.126], [0.535, 7.675, 8.472], [0.061, 2.708, 6.663], [4.217, 4.181, 11.769], [7.195, 4.681, 6.164], [7.486, 8.92, 6.752], [1.434, 8.998, 8.716], [0.747, 5.16, 5.652], [8.546, 7.961, 13.905], [3.81, 9.864, 6.291], [0.079, 7.06, 9.88], [6.184, 10.387, 10.949], [6.213, 8.62, 12.806], [3.442, 1.933, 12.932], [7.202, 4.192, 7.702], [10.064, 4.243, 6.314], [7.6, 6.515, 11.936], [3.7, 5.652, 11.373], [5.148, 2.332, 9.054], [7.341, 6.294, 6.103], [0.371, 0.977, 8.918], [4.413, 2.602, 11.848], [1.991, 10.468, 10.695], [2.702, 7.331, 5.779], [9.688, 4.899, 7.765], [8.979, 2.593, 8.739], [5.714, 4.137, 5.686], [2.077, 5.611, 11.065], [5.977, 2.337, 12.31], [8.385, 5.121, 9.877], [9.943, 1.676, 7.787], [4.118, 6.71, 12.469], [5.21, 1.019, 8.068], [3.769, 9.594, 12.314], [10.275, 0.234, 24.136], [2.018, 1.706, 15.183], [5.554, 0.825, 19.12], [1.526, 2.628, 22.121], [3.278, 4.045, 22.602], [1.525, 1.382, 23.708], [8.531, 6.627, 23.712], [0.487, 1.432, 16.44], [6.778, 4.046, 22.601], [7.374, 0.773, 17.694], [6.776, 8.996, 20.588], [8.85, 2.357, 20.094], [1.359, 0.066, 17.574], [4.786, 2.696, 19.911], [7.356, 9.228, 17.933], [8.537, 7.876, 22.129], [10.762, 1.49, 19.874], [1.527, 5.155, 22.321], [10.278, 9.291, 22.614], [1.529, 7.877, 22.128], [1.499, -0.182, 19.551], [9.687, 2.696, 15.254], [10.281, 7.923, 24.091], [3.277, 7.925, 24.084], [8.527, 1.38, 23.706], [3.275, 2.677, 24.077], [0.457, 2.977, 17.633], [9.12, 3.847, 16.731], [10.276, 2.676, 24.082], [5.026, -0.093, 22.318], [8.299, 0.503, 19.524], [1.611, 7.099, 16.35], [8.22, 2.72, 18.169], [1.862, 8.139, 18.648], [3.449, 7.556, 17.201], [1.473, 3.232, 19.658], [5.029, 5.159, 22.313], [6.117, 1.794, 16.492], [6.774, 2.676, 24.072], [3.277, 3.948, 20.5], [3.275, 9.293, 22.611], [5.052, 9.49, 19.814], [3.282, 5.482, 24.13], [10.382, 9.354, 20.377], [8.529, -0.097, 22.322], [10.154, 3.897, 20.449], [2.888, 1.68, 19.371], [4.925, 3.681, 18.257], [3.276, 0.237, 24.133], [9.175, 7.14, 18.986], [1.524, -0.095, 22.324], [5.024, 2.633, 22.118], [6.776, 9.294, 22.61], [6.826, 3.57, 20.424], [6.778, 5.483, 24.129], [4.088, 3.357, 15.07], [8.532, 2.627, 22.12], [8.529, 5.156, 22.318], [8.537, 8.923, 19.712], [5.47, 3.721, 16.424], [5.025, 1.382, 23.702], [5.03, 6.629, 23.708], [10.277, 5.481, 24.134], [10.278, 4.042, 22.606], [3.896, 9.119, 16.175], [1.528, 6.628, 23.713], [1.471, 5.19, 18.847], [6.78, 7.925, 24.082], [3.212, 9.633, 20.492], [5.028, 7.881, 22.126], [6.774, 0.236, 24.131], [0.486, 6.653, 18.09], [8.876, 9.486, 15.26], [7.867, 6.326, 15.109], [6.612, 7.082, 17.497], [10.27, 3.747, 13.433], [10.02, 0.892, 13.158], [1.591, 9.126, 15.169], [4.687, 7.934, 18.738], [5.818, 8.708, 15.202], [7.296, 4.519, 16.056], [7.924, 5.43, 19.694], [2.692, 6.652, 20.435], [4.464, 6.296, 14.44], [4.674, 5.977, 16.517], [1.69, 5.543, 14.967], [3.838, 0.723, 17.17], [1.942, 3.946, 13.662], [9.869, 5.63, 16.728], [9.126, 0.484, 16.611]]}, "run_times": ["melt and quench of 2 cells with the learned potential PET-MAD, 64 runs (162 atoms): 2,714 to 6,648 s each on 4 vCPUs (AMD EPYC, Intel Xeon).", "r²SCAN relaxation, 126 runs (162 atoms): 126 to 1,139 s each on 16 vCPUs (AMD EPYC, Intel Xeon).", "HSE06 single point, 3 runs (162 atoms): 479 to 527 s each on 16 vCPUs (AMD EPYC)."]}